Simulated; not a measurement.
{"formula": "CeAl2", "space_group": "Fd-3m", "property": "a calculation that gave no result", "of": {"calculation": "a search for hops corrected by DFT", "settings": {"ion": "Al", "by": "vacancy", "directions": 1}}, "method": {"name": "a search for hops corrected by DFT, for the crystal as relaxed in r²SCAN", "program": "UPET 0.3.1, and the DFT code"}, "notes": ["The remaining notes are on the crystal's structure and ground state.", "r²SCAN leaves the 4f electron of trivalent Ce at the Fermi level, which can make an insulator a metal. A partly filled 4f shell has several states in r²SCAN, and a calculation can end in one that is up to 0.1 eV per atom above the lowest.", "r²SCAN can give a metal moments that are too large, or that the real one lacks, and can choose the wrong order."], "caution": "The crystal's structure or ground state is in some doubt; see the notes after the results.", "structure": {"origin_choice": 2, "cell": {"a": 7.99}, "sites": [["Ce", "8a", 0.125, 0.125, 0.125], ["Al", "16d", 0.5, 0.5, 0.5]], "relaxed_in": "r²SCAN", "starting_structure": "a measured one from the Crystallography Open Database"}, "ground_state": {"method": "r²SCAN", "program": "dft", "energy_above_hull_meV_per_atom": 0, "magnetic_order": "ferromagnetic", "kind_of_order_is_decided_in_this_method": false}, "notes_on_the_results": {"notes": ["No barrier is given for Al by vacancies, since a calculation of the supercell couldn't be completed. The search ran in the learned potential PET-OMat, in a supercell of 96 atoms that repeats every 13.8 Å, with the crystal's lattice held. The vacancy and its saddles were then relaxed again in a cell of 192 atoms (16.0 Å), whose energies are given. Energies are counted from the vacancy's lowest form. The hop is one of 2.83 Å along ⟨110⟩, with its saddle at 0.85 eV. As the potential relaxes them, without DFT, the hops that it followed to a saddle cross the crystal in all three directions at 0.85 eV. That figure doesn't count as a value. Every barrier, place, length and energy here, but the perfect crystal's, comes from structures that the learned potential relaxed and DFT didn't. In the supercell the potential has 0.86 eV for the saddle that limits its own easiest path, and on the same structures, with no atom moved, a second potential, MACE-MPA-0, has 0.76 eV.", "The remaining notes are on the crystal's structure and ground state.", "The magnetic order is undecided, since an order that lay near or below parallel spins in rougher runs has no final run on this structure.", "A distortion to a lower symmetry strains the crystal by up to 0.6%, which is averaged out in the structure that is given."]}, "run_times": {"this_calculation": ["The learned potential PET-OMat, relaxations and nudged elastic bands for a vacancy's hops, then single points of the smaller cell in MACE-MPA-0 (95 atoms, at least 1 path, minima and saddles relaxed again with 191 atoms): 52 s on 16 vCPUs (Intel Xeon).", "The learned potential PET-OMat, finite-difference Hessian to precondition DFT's steps, 2 runs (95 atoms): 85 to 99 s each on 4 vCPUs (AMD EPYC).", "r²SCAN single point, with its SCF unconverged, 5 runs (95 atoms, 3×3×3 k-mesh, spin-polarised): 26 min to 1.7 h each on 16 vCPUs, summing to 4.9 h.", "r²SCAN single point, 3 runs (95 atoms, 3×3×3 k-mesh, spin-polarised): 2.6 to 4.8 h each on 32 vCPUs (Intel Xeon), summing to 11 h.", "r²SCAN single point, out of memory (95 atoms, 3×3×3 k-mesh, spin-polarised): 2 s on 32 vCPUs (Intel Xeon).", "Together these used 422 vCPU-hours."]}}